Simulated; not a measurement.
{"formula": "BaCrO4", "space_group": "Pnma", "property": "refractive index and optical absorption", "method": {"name": "r²SCAN by independent particles, moved to HSE06's gap, without excitons, local fields, phonons or spin–orbit coupling", "program": "dft", "known_error": "In our tests on 54 crystals with direct gaps over 1.2 eV, it missed the refractive index measured below the gap by 3% on average, while Abbe numbers were about a quarter too high, and absorption near the edge was often only half the measured."}, "notes": ["The chromate ion also absorbs light below this gap, by an excitation within the ion, so the gap is no edge of absorption. The onsets and the Abbe number are then too high, and the index too low.", "The onsets share the error of HSE06's gap. We have no test on chromates, and in our tests on 35 oxides of other early transition metals with wide gaps, HSE06 lay 1.0 eV above the measured edge of absorption on average.", "The remaining notes are on the crystal's structure and ground state.", "In a chromate or an alkali metal's vanadate, the gap in r²SCAN can be too wide, as four were by 15 to 23% in our tests."], "values": {"refractive_index_at_long_wavelengths": 2.02, "electronic_permittivity": 4.09, "refractive_index_at_589_nm": 2.09, "refractive_index_at_589_nm_by_polarisation": {"along a": 2.12, "along b": 2.07, "along c": 2.08}, "birefringence_at_long_wavelengths": 0.041, "birefringence_at_589_nm": 0.044, "abbe_number": 21, "onset_of_direct_absorption_at_1_per_μm_eV": 4.41, "onset_above_band_gap_eV": 0.02, "onset_of_direct_absorption_at_10_per_μm_eV": 4.47, "direct_absorption_at_589_nm_per_μm": 0, "efficiency_of_an_ideal_solar_cell_0.5_μm_thick_by_direct_absorption_percent": 0.0}, "measured": ["The measured optical gap is 2.63 eV, at an unstated temperature, taken here to be of the form with space group Pnma (quoted by Gawande and Thakare, International Nano Letters, 2013).", "A measured optical gap includes the effect of vibrations, which usually narrow it, by as much as 1 eV in the widest gaps. The exciton's binding lowers it too, and only some calculations include that. It can lie above a calculated one where the gap is indirect or forbidden, or where it is read from a Tauc plot, which depends on the kind of transition that is assumed.", "Measured: refractive index 1.96 (hashemite, at 589 nm, orthorhombic)."], "structure": {"cell": {"a": 9.103, "b": 5.534, "c": 7.336}, "sites": [["Ba", "4c", 0.1836, 0.25, 0.1557], ["Cr", "4c", 0.0579, 0.25, 0.6939], ["O", "4c", 0.1822, 0.25, 0.5333], ["O", "4c", 0.3907, 0.25, 0.8855], ["O", "8d", 0.0816, 0.0092, 0.8222]], "relaxed_in": "r²SCAN", "starting_structure": "a calculated one from the Materials Project"}, "ground_state": {"method": "r²SCAN", "program": "dft", "energy_above_hull_meV_per_atom": 0, "magnetic_order": "none"}, "notes_on_the_results": {"notes": ["Every transition is moved up by 1.15 eV, which makes the least direct gap 4.41 eV, as in HSE06. That is also its band gap, to within 0.02 eV.", "The transition across r²SCAN's least direct gap, at Γ, is forbidden or nearly so: its Kane energy 2|p|²/m is under 0.01 eV. The first transition at that point whose mean Kane energy is 1 eV or more lies 0.15 eV higher. But absorption is strong just above that gap, so the transition across the least direct gap doesn't describe the edge.", "The polarisations' onsets lie close together: their spread, from where one reaches 1 per μm to where all do, is 0.06 eV.", "Up to 11 eV, the mean ε₂, smoothed by 0.1 eV, has 5 peaks, of which the lowest in energy and the most prominent are 6.6 at 4.9 eV, 4.4 at 6.7 eV, 6.7 at 8.0 eV and 4.0 at 10.0 eV.", "The remaining notes are on the crystal's structure and ground state.", "The crystal's relaxation began in space group P2_12_12_1 with 24 atoms in the primitive cell, and ended within 0.03 Å of the higher symmetry of space group Pnma."]}, "run_times": {"this_property": ["HSE06 single point with band energies (24 atoms, 18 k-points, bands at 6 k-points): 21 s on 16 vCPUs (AMD EPYC).", "r²SCAN single point with independent-particle optics (24 atoms, 54 k-points, 213 bands, k·p interpolation between the k-points): 3.2 min on 4 vCPUs (Intel Xeon).", "r²SCAN single point with independent-particle optics (24 atoms, 54 k-points, 1 k-point for the optics, 80 empty bands): 97 s on 4 vCPUs (Intel Xeon).", "Together these used 25 vCPU-minutes."]}}